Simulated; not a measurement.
{"series": "AlN with n B on cation sites, in a cell of 48 formula units, as a film at -3% strain", "what_changes": "the number n", "about": "These values are gathered from the members' own records, and the series may have further members that aren't given here. A pair of members is compared in the methods that have both. The methods disagree on it if two put it in opposite orders, each by more than any stated margin, and it's otherwise too close to tell if one is within that margin. Signs are counted likewise. A percentage is null where the mean size is within the margin. Agreement between methods doesn't show that they're right.", "quantities": [{"quantity": "the wurtzite phase's gap, in eV", "methods_and_checks": ["DFT, from structures that the learned potential PET-MAD proposed. Each semilocal functional has its own relaxations, and any other method is a single point on those of r²SCAN+rVV10. A film is a bulk cell, strained from its own composition's stress-free wurtzite phase. The gap counts a defect's level. The nearest checks against measurements follow. The HSE06 gap, against AlScN, AlBN, AlYN and ZnMgO films: 12% off on 13 values (mark 10%); the changes are 39% off; 7 of 8 go the right way. This missed our marks."], "members": [{"member": "n = 0 (Al48N48)", "r²SCAN+rVV10": 5.31, "r²SCAN": 5.32, "PBEsol": 4.49, "LDA": 4.72, "HSE06": 6.08, "G₀W₀@r²SCAN": 6.89}, {"member": "n = 2 (Al46B2N48)", "r²SCAN+rVV10": 5.3, "r²SCAN": 5.31, "PBEsol": 4.49, "LDA": 4.67, "HSE06": 6.07}, {"member": "n = 4 (Al44B4N48)", "r²SCAN+rVV10": 5.29, "r²SCAN": 5.3, "PBEsol": 4.48, "LDA": 4.59, "HSE06": 6.05}, {"member": "n = 8 (Al40B8N48)", "r²SCAN+rVV10": 4.78, "r²SCAN": 4.69, "PBEsol": 4.48, "LDA": 4.52, "HSE06": 5.48}], "agreement": {"margin": 0.03, "all methods": {"on_each_member's_sign": {"agree": 4, "disagree": 0}, "on_each_pair's_order": {"agree": 0, "disagree": 0, "too_close_to_tell": 6}}, "r²SCAN against r²SCAN+rVV10": {"on_each_member's_sign": {"agree": 4, "disagree": 0}, "on_each_pair's_order": {"agree": 3, "disagree": 0, "too_close_to_tell": 3}, "mean_difference": -0.015, "mean_absolute_difference_as_percent_of_the_mean_size": 0.6, "mean_absolute_difference_in_changes_between_members_as_percent_of_their_mean_size": 18.8}, "PBEsol against r²SCAN+rVV10": {"on_each_member's_sign": {"agree": 4, "disagree": 0}, "on_each_pair's_order": {"agree": 0, "disagree": 0, "too_close_to_tell": 6}, "mean_difference": -0.685, "mean_absolute_difference_as_percent_of_the_mean_size": 13.2, "mean_absolute_difference_in_changes_between_members_as_percent_of_their_mean_size": 97.5}, "LDA against r²SCAN+rVV10": {"on_each_member's_sign": {"agree": 4, "disagree": 0}, "on_each_pair's_order": {"agree": 3, "disagree": 0, "too_close_to_tell": 3}, "mean_difference": -0.545, "mean_absolute_difference_as_percent_of_the_mean_size": 10.5, "mean_absolute_difference_in_changes_between_members_as_percent_of_their_mean_size": 85.0}, "HSE06 against r²SCAN+rVV10": {"on_each_member's_sign": {"agree": 4, "disagree": 0}, "on_each_pair's_order": {"agree": 3, "disagree": 0, "too_close_to_tell": 3}, "mean_difference": 0.75, "mean_absolute_difference_as_percent_of_the_mean_size": 14.5, "mean_absolute_difference_in_changes_between_members_as_percent_of_their_mean_size": 13.8}}}, {"quantity": "the barrier to uniform reversal by the layered hexagonal structure, in meV per formula unit", "methods_and_checks": ["DFT, from structures that the learned potential PET-MAD proposed. Each semilocal functional has its own relaxations, and any other method is a single point on those of r²SCAN+rVV10. A film is a bulk cell, strained from its own composition's stress-free wurtzite phase. A barrier is its top over the starting state, so it leaves out the larger climb from any lower structure on the way. Barriers have no measured values. The nearest checks against measurements follow, for r²SCAN+rVV10. The steepest slope of a uniform reversal's energy against its polarisation, in stress-free cells, against alloy films' coercive fields: 4.0 times as large on 9 values (mark 50%). This missed our marks. In clamped AlScN it's 6 times. Films switch by nuclei and moving walls. That slope's relative changes, against those of coercive fields: the changes are 39% off; 12 of 14 go the right way. This met our marks."], "members": [{"member": "n = 0 (Al48N48)", "r²SCAN+rVV10": 707.7, "r²SCAN": 707.1, "PBEsol": 664.0, "LDA": 685.1, "HSE06": 700.5, "RPA@r²SCAN": 699.9}, {"member": "n = 2 (Al46B2N48)", "r²SCAN+rVV10": 657.4, "r²SCAN": 650.1, "PBEsol": 624.4, "LDA": 647.0, "HSE06": 649.0}, {"member": "n = 4 (Al44B4N48)", "r²SCAN+rVV10": 590.7, "r²SCAN": 579.4, "PBEsol": 569.2, "LDA": 592.3, "HSE06": 582.2}, {"member": "n = 8 (Al40B8N48)", "r²SCAN+rVV10": 479.0, "r²SCAN": 463.2, "PBEsol": 471.7, "LDA": 494.6, "HSE06": 471.5}], "agreement": {"margin": 2.0, "all methods": {"on_each_member's_sign": {"agree": 4, "disagree": 0}, "on_each_pair's_order": {"agree": 6, "disagree": 0}}, "r²SCAN against r²SCAN+rVV10": {"on_each_member's_sign": {"agree": 4, "disagree": 0}, "on_each_pair's_order": {"agree": 6, "disagree": 0}, "mean_difference": -8.75, "mean_absolute_difference_as_percent_of_the_mean_size": 1.4, "mean_absolute_difference_in_changes_between_members_as_percent_of_their_mean_size": 6.6}, "PBEsol against r²SCAN+rVV10": {"on_each_member's_sign": {"agree": 4, "disagree": 0}, "on_each_pair's_order": {"agree": 6, "disagree": 0}, "mean_difference": -26.4, "mean_absolute_difference_as_percent_of_the_mean_size": 4.3, "mean_absolute_difference_in_changes_between_members_as_percent_of_their_mean_size": 16.0}, "LDA against r²SCAN+rVV10": {"on_each_member's_sign": {"agree": 4, "disagree": 0}, "on_each_pair's_order": {"agree": 6, "disagree": 0}, "mean_difference": -3.95, "mean_absolute_difference_as_percent_of_the_mean_size": 2.1, "mean_absolute_difference_in_changes_between_members_as_percent_of_their_mean_size": 16.8}, "HSE06 against r²SCAN+rVV10": {"on_each_member's_sign": {"agree": 4, "disagree": 0}, "on_each_pair's_order": {"agree": 6, "disagree": 0}, "mean_difference": -7.9, "mean_absolute_difference_as_percent_of_the_mean_size": 1.3, "mean_absolute_difference_in_changes_between_members_as_percent_of_their_mean_size": 0.6}}}, {"quantity": "the barrier on the lowest free path found, in meV per formula unit", "methods_and_checks": ["DFT, from structures that the learned potential PET-MAD proposed. Each semilocal functional has its own relaxations, and any other method is a single point on those of r²SCAN+rVV10. A film is a bulk cell, strained from its own composition's stress-free wurtzite phase. A barrier is its top over the starting state, so it leaves out the larger climb from any lower structure on the way. On a free path the rows of atoms needn't reverse in step, so its barrier depends on the cell's size. The main method is r²SCAN+rVV10. The other methods have only the saddle that is highest in the main one. Barriers have no measured values. The nearest checks against measurements follow, for r²SCAN+rVV10. The steepest slope of a uniform reversal's energy against its polarisation, in stress-free cells, against alloy films' coercive fields: 4.0 times as large on 9 values (mark 50%). This missed our marks. In clamped AlScN it's 6 times. Films switch by nuclei and moving walls. That slope's relative changes, against those of coercive fields: the changes are 39% off; 12 of 14 go the right way. This met our marks."], "members": [{"member": "n = 0 (Al48N48)", "r²SCAN+rVV10": 110.5, "r²SCAN": 105.8, "PBEsol": 108.6, "LDA": 113.0, "HSE06": 106.9}, {"member": "n = 2 (Al46B2N48)", "r²SCAN+rVV10": 98.1, "r²SCAN": 93.6, "PBEsol": 96.1, "LDA": 100.3, "HSE06": 94.4}, {"member": "n = 4 (Al44B4N48)", "r²SCAN+rVV10": 94.7, "r²SCAN": 88.1, "PBEsol": 94.1, "LDA": 98.4, "HSE06": 91.2}, {"member": "n = 8 (Al40B8N48)", "r²SCAN+rVV10": 83.0, "r²SCAN": 77.5, "PBEsol": 85.5, "LDA": 91.1, "HSE06": 80.0}], "agreement": {"margin": 2.0, "all methods": {"on_each_member's_sign": {"agree": 4, "disagree": 0}, "on_each_pair's_order": {"agree": 5, "disagree": 0, "too_close_to_tell": 1}}, "r²SCAN against r²SCAN+rVV10": {"on_each_member's_sign": {"agree": 4, "disagree": 0}, "on_each_pair's_order": {"agree": 6, "disagree": 0}, "mean_difference": -5.33, "mean_absolute_difference_as_percent_of_the_mean_size": 5.5, "mean_absolute_difference_in_changes_between_members_as_percent_of_their_mean_size": 8.3}, "PBEsol against r²SCAN+rVV10": {"on_each_member's_sign": {"agree": 4, "disagree": 0}, "on_each_pair's_order": {"agree": 5, "disagree": 0, "too_close_to_tell": 1}, "mean_difference": -0.5, "mean_absolute_difference_as_percent_of_the_mean_size": 1.8, "mean_absolute_difference_in_changes_between_members_as_percent_of_their_mean_size": 17.2}, "LDA against r²SCAN+rVV10": {"on_each_member's_sign": {"agree": 4, "disagree": 0}, "on_each_pair's_order": {"agree": 5, "disagree": 0, "too_close_to_tell": 1}, "mean_difference": 4.12, "mean_absolute_difference_as_percent_of_the_mean_size": 4.3, "mean_absolute_difference_in_changes_between_members_as_percent_of_their_mean_size": 22.0}, "HSE06 against r²SCAN+rVV10": {"on_each_member's_sign": {"agree": 4, "disagree": 0}, "on_each_pair's_order": {"agree": 6, "disagree": 0}, "mean_difference": -3.45, "mean_absolute_difference_as_percent_of_the_mean_size": 3.6, "mean_absolute_difference_in_changes_between_members_as_percent_of_their_mean_size": 2.6}}}, {"quantity": "the polarisation that reverses by the layered hexagonal structure, in μC/cm²", "methods_and_checks": ["DFT, from structures that the learned potential PET-MAD proposed. Each semilocal functional has its own relaxations, and any other method is a single point on those of r²SCAN+rVV10. A film is a bulk cell, strained from its own composition's stress-free wurtzite phase. The nearest checks against measurements follow, for r²SCAN+rVV10. The polarisation, against the remanent one of AlScN, AlBN, AlYN, AlGdN, GaScN and ZnMgO films: 7% off on 15 values (mark 10%); the changes are 37% off; 6 of 6 go the right way. This met our marks."], "members": [{"member": "n = 0 (Al48N48)", "r²SCAN+rVV10": 149.8, "r²SCAN": 149.4, "PBEsol": 149.0, "LDA": 151.7}, {"member": "n = 2 (Al46B2N48)", "r²SCAN+rVV10": 151.8, "r²SCAN": 151.3, "PBEsol": 151.1, "LDA": 153.8}, {"member": "n = 4 (Al44B4N48)", "r²SCAN+rVV10": 153.3, "r²SCAN": 152.8, "PBEsol": 152.8, "LDA": 155.4}, {"member": "n = 8 (Al40B8N48)", "r²SCAN+rVV10": 156.3, "r²SCAN": 155.6, "PBEsol": 156.9, "LDA": 159.8}], "agreement": {"margin": 0.3, "all methods": {"on_each_member's_sign": {"agree": 4, "disagree": 0}, "on_each_pair's_order": {"agree": 6, "disagree": 0}}, "r²SCAN against r²SCAN+rVV10": {"on_each_member's_sign": {"agree": 4, "disagree": 0}, "on_each_pair's_order": {"agree": 6, "disagree": 0}, "mean_difference": -0.525, "mean_absolute_difference_as_percent_of_the_mean_size": 0.3, "mean_absolute_difference_in_changes_between_members_as_percent_of_their_mean_size": 4.3}, "PBEsol against r²SCAN+rVV10": {"on_each_member's_sign": {"agree": 4, "disagree": 0}, "on_each_pair's_order": {"agree": 6, "disagree": 0}, "mean_difference": -0.35, "mean_absolute_difference_as_percent_of_the_mean_size": 0.4, "mean_absolute_difference_in_changes_between_members_as_percent_of_their_mean_size": 21.0}, "LDA against r²SCAN+rVV10": {"on_each_member's_sign": {"agree": 4, "disagree": 0}, "on_each_pair's_order": {"agree": 6, "disagree": 0}, "mean_difference": 2.37, "mean_absolute_difference_as_percent_of_the_mean_size": 1.6, "mean_absolute_difference_in_changes_between_members_as_percent_of_their_mean_size": 23.3}}}]}